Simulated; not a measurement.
{"formula": "MgZnSe2", "space_group": "P-4m2", "property": "a dopant's or impurity's charge states, levels and formation energy", "of": {"defect": "Fe on Mg's site"}, "series": ["Guests on Mg's site in MgZnSe2 (P-4m2)", "Fe on Mg's site in different crystals"], "results": {"r²SCAN+rVV10": {"method": {"name": "r²SCAN+rVV10 supercell at one k-point, searched from several starting structures in PBEsol, corrected for its size, and set against HSE06's band edges, with the energies of the states that are stable or nearly so from a larger supercell of 96 atoms", "program": "VASP 6.6.1 for the supercells and the alignment of the band edges, and our DFT code for the host's permittivities, gap in HSE06 and competing phases, with our own scripts for the search, the relaxations and the size correction", "known_error": "As it's run here, against 45 measured levels of 3d metals on a site (19 in Si or Ge), this method was 0.21 eV off on average, or 17% of the gap (101% at worst), and mostly too high, where guessing mid-gap is 24% off. Any that it didn't find in the gap (8) count as at its edge. That missed our pass mark, since it often mistook the change from one guest to another. As it's run here, 30 levels of 3d metals were 0.19 eV from measured ones on average, or 22% of their mean depth, and mostly too high. Any that it didn't find in the gap (1) count as at its edge. The tests of the method as it's run here weren't blind: the calculation, and our rules for which values count, were refined after results on those cases had been seen, though nothing was fitted to them. With earlier builds and no larger supercell, a blind test passed our mark on 28 levels of Ti to Cu, nearly all in tetrahedral semiconductors, whose depths were 0.18 eV from measured ones on average (21% of the mean depth), though both in gaps of over 3.5 eV were 0.8 eV too high. Formation energies were checked only for 8 interstitial 3d metals in Si, and were 0.43 eV (16%) from measured ones on average, and mostly too low.", "formation_energies": "They are VASP's, all lowered by 0.04 eV, which is our DFT code's difference from it on single points at a charge of 0, each with its own elements. That is because VASP's PAW files here are lighter."}, "values": {"host_band_gap_in_HSE06_eV": 2.94, "stable_charges": [1, 0, -1], "transition_levels": [{"charges": "+1/0", "above_valence_band_eV": 1.07, "below_conduction_band_eV": 1.87}, {"charges": "0/-1", "above_valence_band_eV": 2.89, "below_conduction_band_eV": 0.05}], "formation_energy_with_fermi_level_at_valence_band_top_eV": {"+2": -0.17, "+1": -0.84, "0": 0.23, "-1": 3.12}, "formation_energy_with_fermi_level_in_mid_gap_eV": 0.23, "growth_for_these_energies": {"favours_the_defect": "most", "chemical_potentials_from_elements_at_0_K_eV": {"Fe": -0.36, "Mg": -2.52}, "in_equilibrium_with": ["the phases into which the crystal would decompose, in its place", "solid FeSe from the Materials Project", "solid MgSe from the Materials Project"]}, "unpaired_electrons": {"+1": 5, "0": 4, "-1": 3}, "capture_of_a_carrier": {"charge_before": 1, "captures": "electron", "zero_phonon_line_eV": 1.87, "relaxation_energy_eV": 0.27, "mean_phonon_energy_meV": 27, "huang_rhys_factor": 10.1, "classical_barrier_to_nonradiative_capture_eV": 2.38, "emission_peak_if_radiative_eV": 1.6, "emission_width_at_300_K_eV": 0.29}}, "bader_charges": {"method": "Bader's partition of r²SCAN+rVV10's density in our DFT code, on VASP's structures and spins, in units of e. They are usually much smaller than formal charges.", "by_the_cell's_charge": {"+1": {"guest": 1.14, "atom_that_it_replaces": 1.65, "nearest_neighbours": [{"element": "Se", "count": 4, "mean_charge": -1.01, "in_the_perfect_crystal": -1.25}]}, "0": {"guest": 0.98, "atom_that_it_replaces": 1.65, "nearest_neighbours": [{"element": "Se", "count": 4, "mean_charge": -1.08, "in_the_perfect_crystal": -1.25}]}, "−1": {"guest": 0.63, "atom_that_it_replaces": 1.65, "nearest_neighbours": [{"element": "Se", "count": 4, "mean_charge": -1.1, "in_the_perfect_crystal": -1.25}]}}}, "second_code": {"method": "Our DFT code repeated the stable states in r²SCAN+rVV10 as single points on VASP's structures and spins, with its own PAW files and its own energies of the elements. It then searched each for a lower electronic state, with the spin free and the atoms held. The structures, the band edges, any change in a larger supercell and any hydrogen-like estimate are taken from the first calculation, so those aren't checked.", "levels_above_valence_band": {"(+1/0)": {"VASP_eV": 1.07, "dft_eV": 1.07, "difference_as_percent_of_the_gap": 0.0}, "(0/−1)": {"VASP_eV": 2.89, "dft_eV": 2.91, "difference_as_percent_of_the_gap": 0.8}}, "formation_energy_from_the_elements_in_mid_gap": {"VASP_eV": 2.44, "dft_eV": 2.4, "difference_as_percent": -1.8}, "search_by_charge": {"+1": "It found no state more than 0.05 eV lower.", "0": "It found no state more than 0.05 eV lower.", "−1": "It found no state more than 0.05 eV lower."}}}, "HSE06": {"method": {"name": "HSE06 supercell at one k-point, with the atoms relaxed from where r²SCAN+rVV10 left them after a search in PBEsol, and corrected for its size, with r²SCAN+rVV10's changes of energy in a larger supercell of 96 atoms", "program": "Our DFT code, after the semilocal runs in VASP 6.6.1, with our own scripts for the search, the relaxations and the size correction", "known_error": "As it's run here, against 45 measured levels of 3d metals on a site (19 in Si or Ge), this method was 0.18 eV off on average, or 16% of the gap (101% at worst), where guessing mid-gap is 24% off. Any that it didn't find in the gap (7) count as at its edge. That missed our pass mark, since it often mistook the change from one guest to another. As it's run here, 30 levels of 3d metals were 0.18 eV from measured ones on average, or 21% of their mean depth. Any that it didn't find in the gap (5) count as at its edge. The tests of the method as it's run here weren't blind: the calculation, and our rules for which values count, were refined after results on those cases had been seen, though nothing was fitted to them."}, "values": {"host_band_gap_eV": 2.94, "stable_charges": [1, 0], "transition_levels": [{"charges": "+1/0", "above_valence_band_eV": 0.62, "below_conduction_band_eV": 2.32}], "capture_of_a_carrier": {"charge_before": 1, "captures": "electron", "zero_phonon_line_eV": 2.32, "relaxation_energy_eV": 0.32, "mean_phonon_energy_meV": 27, "huang_rhys_factor": 11.7, "classical_barrier_to_nonradiative_capture_eV": 3.15, "emission_peak_if_radiative_eV": 2.0, "emission_width_at_300_K_eV": 0.32}}}, "DD-RSH-CAM": {"method": {"name": "DD-RSH-CAM supercell at one k-point, with the atoms relaxed from where r²SCAN+rVV10 left them after a search in PBEsol, and corrected for its size, with r²SCAN+rVV10's changes of energy in a larger supercell of 96 atoms", "program": "Our DFT code, after the semilocal runs in VASP 6.6.1, with our own scripts for the search, the relaxations and the size correction", "known_error": "As it's run here, against 42 measured levels of 3d metals on a site (19 in Si or Ge), this method was 0.23 eV off on average, or 19% of the gap (89% at worst), where guessing mid-gap is 24% off. Any that it didn't find in the gap (7) count as at its edge. That missed our pass mark, since it often mistook the change from one guest to another. It gave no value for 3 more. As it's run here, 27 levels of 3d metals were 0.44 eV from measured ones on average, or 51% of their mean depth. We count that as a miss. Any that it didn't find in the gap (7) count as at its edge. It gave no value for 3 more, which may be the harder ones. The tests of the method as it's run here weren't blind: the calculation, and our rules for which values count, were refined after results on those cases had been seen, though nothing was fitted to them."}, "values": {"host_band_gap_eV": 3.75, "stable_charges": [1, 0], "transition_levels": [{"charges": "+1/0", "above_valence_band_eV": 0.95, "below_conduction_band_eV": 2.8}]}}}, "formation_energy_from_the_elements_in_mid_gap": {"about": "The guest comes from its element at 0 K, and any atom that it replaces returns to its own, so no compound limits their chemical potentials. The Fermi level is in the middle of HSE06's gap, and each method has its own lowest charge there. The elements have r²SCAN's structures and magnetic orders in each method, but for weak moments and moves worth under 0.05 eV, and any change that r²SCAN found in a larger supercell is added in each. Unless it's noted otherwise, the r²SCAN and rev-vdW-DF2 values are VASP's, shifted by our DFT code's difference from it on single points in r²SCAN. The HSE06 value comes from the same code and supercells as its levels, with no dispersion forces. The rev-vdW-DF2 value comes from single points in VASP on r²SCAN's structures and spins, at each charge within 0.5 eV of the lowest in r²SCAN. HSE06's and rev-vdW-DF2's formation energies haven't been checked against measurements. HSE06's value rests on elemental Fe, and a hybrid is poorly suited to a magnetic metal.", "r²SCAN+rVV10": {"program": "VASP, shifted towards our DFT code", "charge": 0, "energy_eV": 2.4}, "HSE06": {"program": "our DFT code", "charge": 0, "energy_eV": 1.36, "by_charge_with_fermi_level_at_valence_band_top_eV": {"+1": 0.73, "0": 1.36}}, "rev-vdW-DF2": {"program": "VASP, shifted towards our DFT code", "charge": 0, "energy_eV": 2.65}, "agreement": {"on_the_sign": "they agree", "spread_eV": 1.29, "spread_as_percent_of_the_mean_size": 60}}, "explaining_quantities": {"about": "These are for the first supercell, and the charges that came out stable, except those whose energy is only an estimate. Each functional relaxes from the last one's structure, and stops once it's predicted to gain under 8 meV more (16 in r²SCAN, after its first step), so distances may be a few hundredths of an Å off its own minimum, or still the last one's. One k-point can split bonds that should be equal, by as much as 6% for a soft centre in a narrow gap, and so a splitting of that size doesn't show a real distortion. A guest's move off its site may be false too. Orbitals are Kohn–Sham ones at the supercell's one k-point, which misses the band edges, and count from that functional's own valence-band top with no correction for the cell's charge, so they aren't transition levels. The nearest atoms needn't all be bonded.", "host_band_edges_on_r²SCAN+rVV10's_structure_with_the_mean_potentials_aligned": {"r²SCAN+rVV10": {"valence_band_top_eV": 0.0, "conduction_band_bottom_eV": 2.42}, "HSE06": {"valence_band_top_eV": -0.35, "conduction_band_bottom_eV": 2.6}}, "host_static_permittivity_in_r²SCAN_principal_values": [7.8, 8.1, 8.1], "r²SCAN+rVV10": {"moments_and_shares": "within VASP's atomic spheres", "nearest_atoms_of_the_replaced_atom_Å": {"Se": [2.55, 2.55, 2.55, 2.55]}, "by_charge": {"+1": {"nearest_atoms_Å": {"Se": [2.43, 2.43, 2.43, 2.43]}, "guest_off_its_site_Å": 0.01, "largest_move_of_a_host_atom_Å": 0.13, "the_cell's_moment_μB": 5, "moment_on_the_guest_μB": 3.75, "highest_filled_orbital": {"eV": -0.23, "percent_on_the_guest": 6}, "lowest_empty_orbital": {"eV": 1.0, "percent_on_the_guest": 89}}, "0": {"nearest_atoms_Å": {"Se": [2.47, 2.47, 2.47, 2.48]}, "guest_off_its_site_Å": 0.0, "largest_move_of_a_host_atom_Å": 0.08, "the_cell's_moment_μB": 4, "moment_on_the_guest_μB": 3.44, "highest_filled_orbital": {"eV": 1.12, "percent_on_the_guest": 90}, "lowest_empty_orbital": {"eV": 2.09, "percent_on_the_guest": 92}}, "-1": {"nearest_atoms_Å": {"Se": [2.45, 2.46, 2.46, 2.46]}, "guest_off_its_site_Å": 0.0, "largest_move_of_a_host_atom_Å": 0.09, "the_cell's_moment_μB": 3, "moment_on_the_guest_μB": 2.76, "highest_filled_orbital": {"eV": 2.79, "percent_on_the_guest": 92}, "lowest_empty_orbital": {"eV": 3.42, "percent_on_the_guest": 6}}}}, "HSE06": {"moments_and_shares": "Hirshfeld's and Voronoi's, in our DFT code", "nearest_atoms_of_the_replaced_atom_Å": {"Se": [2.54, 2.54, 2.54, 2.54]}, "by_charge": {"+1": {"no_atom_moved_in_this_functional": true, "nearest_atoms_Å": {"Se": [2.42, 2.43, 2.43, 2.43]}, "guest_off_its_site_Å": 0.01, "largest_move_of_a_host_atom_Å": 0.13, "the_cell's_moment_μB": 5, "moment_on_the_guest_μB": 3.97, "highest_filled_orbital": {"eV": -0.29, "percent_on_the_guest": 1}, "lowest_empty_orbital": {"eV": 2.0, "percent_on_the_guest": 68}}, "0": {"nearest_atoms_Å": {"Se": [2.49, 2.49, 2.49, 2.49]}, "guest_off_its_site_Å": 0.01, "largest_move_of_a_host_atom_Å": 0.06, "the_cell's_moment_μB": 4, "moment_on_the_guest_μB": 3.62, "highest_filled_orbital": {"eV": 0.02, "percent_on_the_guest": 55}, "lowest_empty_orbital": {"eV": 3.54, "percent_on_the_guest": 78}}}}, "DD-RSH-CAM": {"moments_and_shares": "Hirshfeld's and Voronoi's, in our DFT code", "nearest_atoms_of_the_replaced_atom_Å": {"Se": [2.54, 2.54, 2.54, 2.54]}, "by_charge": {"+1": {"nearest_atoms_Å": {"Se": [2.45, 2.45, 2.45, 2.45]}, "guest_off_its_site_Å": 0.01, "largest_move_of_a_host_atom_Å": 0.09, "the_cell's_moment_μB": 5, "moment_on_the_guest_μB": 4.35, "highest_filled_orbital": {"eV": -0.31, "percent_on_the_guest": 0}, "lowest_empty_orbital": {"eV": 3.36, "percent_on_the_guest": 69}}, "0": {"nearest_atoms_Å": {"Se": [2.53, 2.54, 2.54, 2.54]}, "guest_off_its_site_Å": 0.01, "largest_move_of_a_host_atom_Å": 0.02, "the_cell's_moment_μB": 4, "moment_on_the_guest_μB": 3.81, "highest_filled_orbital": {"eV": -0.18, "percent_on_the_guest": 4}, "lowest_empty_orbital": {"eV": 4.77, "percent_on_the_guest": 2}}}}}, "structure": {"host": {"relaxed_in": "r²SCAN+rVV10", "relaxed_by": "our DFT code", "cell": {"a": 4.081, "c": 5.816}, "sites": [["Mg", "1a", 0, 0, 0], ["Zn", "1c", 0.5, 0.5, 0.5], ["Se", "2g", 0, 0.5, 0.2628]], "starting_structure": "an ordered model of a disordered alloy, made by putting other elements into a structure from the Materials Project or the Crystallography Open Database and relaxing it with the learned potential PET-OMat"}, "defect_in_r²SCAN+rVV10": {"supercell_vectors_Å": [[-4.081, -8.161, -5.816], [4.081, -8.161, 5.816], [-8.161, 4.081, 5.816]], "the_16_nearest_atoms_from_the_guest_by_charge_Å": {"+1": [["Se", 1.94, -0.01, -1.46], ["Se", -1.94, 0.0, -1.46], ["Se", 0.0, -1.95, 1.45], ["Se", -0.01, 1.95, 1.46], ["Mg", -4.06, 0.01, 0.04], ["Mg", 4.08, -0.02, 0.02], ["Mg", 0.01, 4.09, -0.01], ["Zn", -2.07, -2.02, 2.9], ["Mg", -0.01, -4.1, -0.03], ["Zn", 2.08, 2.0, 2.91], ["Zn", 2.08, -2.01, 2.91], ["Zn", 2.02, 2.08, -2.9], ["Zn", 2.01, -2.08, -2.91], ["Zn", -2.01, 2.09, -2.91], ["Zn", -2.01, -2.08, -2.92], ["Zn", -2.08, 2.01, 2.92]], "0": [["Se", 1.97, 0.0, -1.5], ["Se", 0.0, -1.97, 1.49], ["Se", 0.0, 1.97, 1.49], ["Se", -1.97, 0.0, -1.5], ["Mg", -4.04, 0.01, 0.01], ["Mg", 4.05, -0.01, 0.0], ["Mg", -0.01, -4.06, -0.01], ["Mg", 0.01, 4.06, 0.0], ["Zn", -2.04, -2.03, 2.89], ["Zn", 2.04, 2.02, 2.89], ["Zn", 2.04, 2.04, -2.89], ["Zn", 2.04, -2.02, 2.9], ["Zn", -2.03, 2.03, 2.9], ["Zn", -2.02, 2.04, -2.9], ["Zn", 2.03, -2.04, -2.9], ["Zn", -2.02, -2.04, -2.9]], "-1": [["Se", 0.0, -1.97, 1.47], ["Se", 0.0, 1.97, 1.47], ["Se", 1.97, 0.0, -1.47], ["Se", -1.97, 0.0, -1.48], ["Mg", -4.03, 0.0, -0.01], ["Mg", 4.04, 0.0, -0.02], ["Mg", -0.01, -4.04, 0.01], ["Mg", 0.0, 4.04, 0.01], ["Zn", -1.99, -2.04, 2.87], ["Zn", -2.03, -1.99, -2.87], ["Zn", -2.0, 2.04, 2.87], ["Zn", 2.03, 1.99, -2.88], ["Zn", 1.98, 2.04, 2.88], ["Zn", 1.99, -2.04, 2.88], ["Zn", -2.03, 2.0, -2.88], ["Zn", 2.04, -1.99, -2.88]]}}}, "notes": {"on all the methods": ["Charges from +4 to −2 were calculated, in a supercell of 48 atoms whose images lie 10.8 Å apart. There, at one mean-value k-point, away from Γ, VASP relaxed 45 defect structures with PBEsol, and then, with r²SCAN+rVV10, the best at each charge that the defect held. A relaxation stops, often at its first step in the second functional, once it is predicted to gain under 4 meV more in the first or 8 meV in the second (16 after its first step), and that gain is counted. One that runs out of steps may have up to 50 meV left. The size correction (after Kumagai and Oba) uses a static permittivity of 7.8 to 8.1 by axis. Of the structures in PBEsol, 12 began from random distortions, at charges of +1, 0 and −1. Where PBEsol left other forms near the best there, the lowest few were relaxed in r²SCAN+rVV10 too. That stage found no clearly lower state that is counted.", "An electron that might trap itself beside it wasn't sought.", "Only the nearest neighbours are listed, so longer bonds may be left out.", "Every value leaves out spin–orbit coupling, which in r²SCAN+rVV10 narrows the host's gap by 0.12 eV (5%).", "The host was relaxed with its symmetry kept. On a coarser k-mesh that both codes took, VASP's gap with the supercell's PAW files differs from our DFT code's in HSE06 by −0.015 eV (−0.5%), and in DD-RSH-CAM by −0.023 eV (−0.6%).", "DD-RSH-CAM's share of exact exchange comes from the electronic permittivity in r²SCAN, and wasn't made self-consistent. Fitted to the screening in the random-phase approximation on r²SCAN's bands, its inverse range is 1.19 Å⁻¹.", "The search can still miss a lower structure. In 91 settled defects of a random sample, twelve further random starting structures at each charge that they held lowered the least energy at some Fermi level by over 0.1 eV in 11, in r²SCAN's first supercell. The median of those falls was 0.4 eV (17% of the gap), and the largest 1.9 eV. Counting unstable charges too, 27 of 424 states fell by over 0.1 eV. This record's values include no such further random structures.", "To scale any error here, 0.1 eV is 3.4% of this crystal's gap in HSE06. The tests and other runs of ours that the methods' notes cite mostly used earlier builds of the programs."], "on r²SCAN+rVV10": ["Aligned by the mean electrostatic potential, HSE06's valence-band top lies 0.35 eV below r²SCAN+rVV10's, and its conduction-band bottom 0.18 eV above r²SCAN+rVV10's, whose gap is 2.42 eV with the supercell's settings. Unless it is said below, a deep level stays put while those edges move, so its depth changes by that edge's shift.", "With r²SCAN+rVV10, VASP also relaxed the states that are stable or nearly so in a larger supercell, of 96 atoms whose images lie 14.2 Å apart, and corrected them likewise. That changed their energies by −0.01 eV at +1, 0.00 eV at 0 and −0.05 eV at −1. The results include those changes, while the structures and the relaxation that follows a capture are the first cell's. Any other charge takes the change of the nearest one that was repeated. Counting from the valence-band top, the first cell alone gave (+1/0) at 1.06 eV; (0/−1) at 2.94 eV.", "At a charge of 0, with four unpaired electrons and 94% of the atoms' spin on one Fe, it has 4 Se at 2.47 Å, where Mg had 4 Se at 2.55 Å. At a charge of −1, with three unpaired electrons and 99% of the atoms' spin on one Fe, it has 4 Se at 2.46 Å, where Mg had 4 Se at 2.55 Å. At a charge of +1, with five unpaired electrons and 85% of the atoms' spin on one Fe, it has 4 Se at 2.43 Å, where Mg had 4 Se at 2.55 Å.", "These energies put the crystal 29 meV per atom above its competing phases of other formulas, which is within the functional's error, so it is taken as level with them, which narrows the chemical potentials' range or fixes them.", "At a charge of +1 the defect can capture an electron from the conduction-band bottom, which frees 1.87 eV. The atoms then move, by 1.6 amu^½ Å in mass-weighted distance, and give 0.27 eV to phonons, so the emission peaks at 1.60 eV. Of that relaxation, 0.12 eV is the correction for the cell's size, mostly for the ions' polarisation beyond it. The motion and its forces are only those within the cell. By the forces that set off that motion, the phonons' mean energy is 27 meV, and so the Huang–Rhys factor is 10. That makes the band 0.20 eV wide at half its height in the cold, and 0.29 eV at 300 K. The two states' parabolas cross 2.4 eV up, which is the classical barrier to capture without light. Any error in HSE06's gap passes into these energies. Stiff modes rule the phonons' mean energy, so the Huang–Rhys factor is a lower bound. This isn't the light of a transition within Fe's own d or f shells, which wasn't calculated. In our tests of an earlier version of this method in GaN, emission peaks were 0.15 to 0.9 eV too low, or 4 to 26% of its gap.", "Where Fe has a partly filled d or f shell, its levels are less sure, since r²SCAN misplaces such a shell.", "With the Fermi level at the valence-band top, the formation energy is 0.77 eV at a charge of +3. By these runs that charge is never stable, and in a larger cell the defect may not keep it.", "With the Fermi level less than 0.84 eV above the valence-band top its energy is below zero, so it would form until it had pushed the Fermi level back.", "At a charge of +2, where it isn't stable, the last carriers may be the band's own, which only so small a cell holds near the defect. The level (0/−1) lies inside r²SCAN's own conduction band, and would leave the gap if it moved with that edge to HSE06's. The level (0/−1) lies so near the conduction-band bottom that the charge −1 may not be stable. HSE06 often makes so wide a gap too narrow, by a few tenths of an eV or, in the widest, by over 2 eV, so levels may lie further from one edge or both than is given, and one just inside the true gap may be missed. The edges' error also passes into the formation energies of charged states, and of those with a shallow or localised carrier.", "The chemical potentials rest on energies at 0 K in r²SCAN+rVV10, by our DFT code, of the elements, the host and any competing phases, each relaxed within its symmetry and searched for lower magnetic states in small cells. Those phases were picked from lists of known and predicted crystals by earlier calculations and learned potentials' estimates, so one may have been missed. Unmeasured cells that seem to be only the host with a little of the guest weren't counted.", "The formation energy depends only on the difference between the two chemical potentials, and other pairs may give the same."], "on HSE06": ["Our DFT code then relaxed the perfect cell and five of the defect's structures in HSE06, on the same lattice but without dispersion forces. The perfect cell's atoms moved by up to 0.01 Å, which gained 0.00 eV, and the defect's structures were given the same moves beforehand. The valence-band top and the gap of 2.94 eV are HSE06's by our DFT code for the crystal's own cell, whose atoms were relaxed likewise, but on a k-mesh and with its symmetry kept. That hardly changed the gap.", "At each structure's end our DFT code searched for a lower electronic state, with the net spin free. The atoms were held in that search, so it can miss a state that is lower only once they have moved. For the states that count it found none more than 0.03 eV lower.", "With r²SCAN+rVV10, VASP also relaxed the states that are stable or nearly so in a larger supercell, of 96 atoms whose images lie 14.2 Å apart, and corrected them likewise. That changed their energies by −0.01 eV at +1, 0.00 eV at 0 and −0.05 eV at −1. HSE06 wasn't run in that cell, and its energies at those charges are given the same changes. Any other charge takes the change of the nearest one that was repeated.", "As the Fermi level rises through the gap, the defect's charge goes from +1 to 0. (+1/0) lies 0.62 eV above the valence-band top and 2.32 eV below the conduction-band bottom. No negative state was found to be stable in the gap (though the crossing (0/−1) lies only 0.23 eV inside the conduction band).", "Counting from the valence-band top, the study from r²SCAN+rVV10's energies, in the same gap, has (+1/0) at 1.07 eV; (0/−1) at 2.89 eV.", "At a charge of 0, with four unpaired electrons and 91% of the atoms' spin on one Fe, it has 4 Se at 2.49 Å, where Mg had 4 Se at 2.55 Å. At a charge of +1, with five unpaired electrons and 79% of the atoms' spin on one Fe, it has 4 Se at 2.43 Å, where Mg had 4 Se at 2.55 Å.", "In HSE06 some of the charge is in a band at a charge of +3, so that state is left out.", "The defect's own relaxation in HSE06 gained 0.03 eV at +2, 0.00 eV at +1, 0.01 eV at 0 and 0.01 eV at −1.", "At a charge of +1 the defect can capture an electron from the conduction-band bottom, which frees 2.32 eV. The atoms then move, by 1.9 amu^½ Å in mass-weighted distance, and give 0.32 eV to phonons, so the emission peaks at 2.00 eV. Of that relaxation, 0.12 eV is the correction for the cell's size, mostly for the ions' polarisation beyond it. The motion and its forces are only those within the cell. By the forces that set off that motion, the phonons' mean energy is 27 meV, and so the Huang–Rhys factor is 12. That makes the band 0.22 eV wide at half its height in the cold, and 0.32 eV at 300 K. The two states' parabolas cross 3.1 eV up, which is the classical barrier to capture without light. Any error in HSE06's gap passes into these energies. Stiff modes rule the phonons' mean energy, so the Huang–Rhys factor is a lower bound. This isn't the light of a transition within Fe's own d or f shells, which wasn't calculated. This hybrid's light, as it's calculated here, wasn't checked against measurement.", "Where Fe has a partly filled d or f shell, its levels are less sure, since its starting structures and spins come from semilocal functionals, and a hybrid too can misplace such a shell.", "HSE06 often makes so wide a gap too narrow, by a few tenths of an eV or, in the widest, by over 2 eV, so levels may lie further from one edge or both than is given, and one just inside the true gap may be missed."], "on DD-RSH-CAM": ["Our DFT code then relaxed the perfect cell and five of the defect's structures in DD-RSH-CAM, on the same lattice but without dispersion forces. The perfect cell's atoms moved by up to 0.02 Å, which gained 0.04 eV, and the defect's structures were given the same moves beforehand. The valence-band top and the gap of 3.75 eV are DD-RSH-CAM's by our DFT code for the crystal's own cell, whose atoms were relaxed likewise, but on a k-mesh and with its symmetry kept. That widened the gap by 0.01 eV. DD-RSH-CAM's share of exact exchange falls from 100% at short range to 19% at long range, which is the inverse of the crystal's electronic permittivity, and is half way between at 0.4 Å.", "At each structure's end our DFT code searched for a lower electronic state, with the net spin free. The atoms were held in that search, so it can miss a state that is lower only once they have moved. For the states that count it found none more than 0.03 eV lower.", "With r²SCAN+rVV10, VASP also relaxed the states that are stable or nearly so in a larger supercell, of 96 atoms whose images lie 14.2 Å apart, and corrected them likewise. That changed their energies by −0.01 eV at +1, 0.00 eV at 0 and −0.05 eV at −1. DD-RSH-CAM wasn't run in that cell, and its energies at those charges are given the same changes. Any other charge takes the change of the nearest one that was repeated.", "As the Fermi level rises through the gap, the defect's charge goes from +1 to 0. (+1/0) lies 0.95 eV above the valence-band top and 2.80 eV below the conduction-band bottom. No negative state was found to be stable in the gap.", "Counting from the valence-band top, the study from r²SCAN+rVV10's energies, in HSE06's gap of 2.9 eV, has (+1/0) at 1.07 eV; (0/−1) at 2.89 eV. That puts (+1/0) 1.87 eV and (0/−1) 0.05 eV below HSE06's conduction-band bottom.", "At a charge of 0, with four unpaired electrons and 95% of the atoms' spin on one Fe, it has 4 Se at 2.54 Å, where Mg had 4 Se at 2.54 Å.", "In DD-RSH-CAM some of the charge is in a band at a charge of +3, so that state is left out.", "The defect's own relaxation in DD-RSH-CAM gained 0.11 eV at +2, 0.01 eV at +1, 0.05 eV at 0 and 0.05 eV at −1.", "At a charge of +1 the defect can capture an electron from the conduction-band bottom, which frees 2.80 eV. Of that relaxation, 0.13 eV is the correction for the cell's size, mostly for the ions' polarisation beyond it. The motion and its forces are only those within the cell. By the forces that set off that motion, the phonons' mean energy is 28 meV, and so the Huang–Rhys factor is 13. That makes the band 0.23 eV wide at half its height in the cold, and 0.33 eV at 300 K. The two states' parabolas cross 4.3 eV up, which is the classical barrier to capture without light. Any error in DD-RSH-CAM's gap passes into these energies. Stiff modes rule the phonons' mean energy, so the Huang–Rhys factor is a lower bound. This isn't the light of a transition within Fe's own d or f shells, which wasn't calculated. This hybrid's light, as it's calculated here, wasn't checked against measurement.", "Where Fe has a partly filled d or f shell, its levels are less sure, since its starting structures and spins come from semilocal functionals, and a hybrid too can misplace such a shell."]}, "run_times": ["HSE06 single point, with a search for lower states, in our DFT code, 2 runs (48 atoms): 342 to 389 s each on 8 vCPUs (AMD EPYC, Intel Xeon).", "HSE06 relaxation, with a search for lower states, in our DFT code, 6 runs (48 atoms): 229 to 1,110 s each on 8 vCPUs (AMD EPYC, Intel Xeon).", "HSE06 band edges of the host in our DFT code, 2 runs (4 atoms): 8 s each on 16 vCPUs (AMD EPYC).", "HSE06 relaxation of the host's own cell in our DFT code (4 atoms): 27 s on 8 vCPUs (Intel Xeon).", "DD-RSH-CAM single point, with a search for lower states, in our DFT code, 2 runs (48 atoms): 357 to 972 s each on 8 vCPUs (AMD EPYC).", "DD-RSH-CAM relaxation, with a search for lower states, in our DFT code, 6 runs (48 atoms): 247 to 1,823 s each on 8 vCPUs (AMD EPYC, Intel Xeon).", "DD-RSH-CAM band edges of the host in our DFT code, 2 runs (4 atoms): 10 to 22 s each on 16 vCPUs (AMD EPYC, Intel Xeon).", "DD-RSH-CAM relaxation of the host's own cell in our DFT code (4 atoms): 16 s on 8 vCPUs (Intel Xeon).", "HSE06 single point of a reference in our DFT code, 2 runs (1 to 2 atoms): 15 to 43 s each on 8 vCPUs (AMD EPYC).", "r²SCAN+rVV10 single point, with a search for lower states, in our DFT code, 4 runs (48 atoms): 41 to 87 s each on 8 vCPUs (AMD EPYC).", "r²SCAN+rVV10 single point of a reference in our DFT code, 2 runs (1 to 2 atoms): 4 s each on 8 vCPUs (AMD EPYC)."]}